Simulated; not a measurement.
{"subject": "Diffusion of one Ir adatom on TiN(111), with a full layer of O in the places of the next N", "series": ["Adatoms on TiN(111), with a full layer of O in the places of the next N, in which the adatom changes"], "substrate": "The cell has Ti₄₈N₃₆O₂₄ and one adatom, in 10.35 × 10.35 Å at 120°, and is 24.7 Å high. The slab was cut from the bulk crystal, with 7 atomic layers, of which 4 are Ti. The lowest 3 are held at the bulk's places. A held layer of O covers its back. Its lattice constants are r²SCAN+rVV10's. The full, ordered layer is an idealised ending. The clean slab was relaxed in each semilocal method, also from one random shake, which found nothing lower by over 0.02 eV.", "method": {"r²SCAN+rVV10": "Plane-wave PAW in the DFT code, with a cutoff of 570 eV (the middle of a smooth one), 3 × 3 k-points centred on Γ, Gaussian smearing of 0.15 eV extrapolated to zero, and a dipole correction. Sites and saddles were run without spin, unless a test of each found a lower magnetic state. Each site and saddle is converged to 0.03 eV/Å on DFT's own forces, and each saddle's DFT curvature along its path is negative or nearly zero, unless a doubt says otherwise. Forces had an SCF tolerance of 1e-6 eV an atom, which is looser than the default. Each energy had the default, and the program's search for lower electronic states.", "rev-vdW-DF2": "Converged in the same way in the same cell, with a cutoff of 510 eV. Its points began at r²SCAN+rVV10's, and it had no search of its own for other sites or paths.", "RPBE": "Converged in the same way in the same cell, with a cutoff of 510 eV. r²SCAN+rVV10's points didn't give its barriers, so it had a search of its own, from those paths.", "search": "The learned potential PET-MAD-S v1.6.0 and then PET-OMAD-S v1.0.0, corrected to this case's 20 r²SCAN+rVV10 points, proposed the structures. From 6 unlike places it found 1 site and traced 3 paths between sites. Exchange with the surface's atoms isn't covered. Every energy here is DFT's, but which sites a saddle joins, and the stability of each point in other directions, rest on that corrected potential.", "left_out": "The energies have no zero-point or thermal part, and no spin–orbit coupling. The cell is neutral, and the surface has no defects but those named."}, "known_errors": ["Against 87 measured barriers on flat faces, mostly of metals, r²SCAN+rVV10's median error is 26% (0.08 eV), more often too high than too low, which misses our mark of 20%. Between cases that share an adatom or a substrate and differ by over 0.1 eV, it has the right order in 169 of 186 pairs, with a mean error of 47% of the mean difference. The measurements have errors too, and those of different laboratories sometimes differ severalfold. Only 9 of them aren't on metals (Ge(001), Si(001), TiO2(110), graphene), and there the median error is 31% (0.09 eV), or 26% in PBEsol.", "Against 26 measured adsorption energies of metal atoms, nearly all on metals, r²SCAN+rVV10's median error is 26% (0.53 eV; always guessing the measured median gives 15%), and it binds too strongly in 21. That misses our mark of 10%.", "A harder search from other starts, begun on another potential, was made for 19 random cases of this sort (4 slower ones, on the less symmetric faces above all, had not ended, and may do worse). It changed 1 of 18 barriers by over 0.03 eV (+0.12 eV), and 3 more had a value in only one of the searches. Rearranged structures are only met by chance, and it met one over 0.1 eV below the usual search's lowest in 4 of those cases. In one its lowest site was 0.1 eV (3%) lower.", "Thicker or wider slabs of this sort weren't tried with an adatom."], "meanings": "An adsorption energy is from the clean slab and the free atom, and is negative where the atom binds. A barrier for hopping is the highest saddle on the lowest route that was found from the adatom's lowest site to a copy of it, less that site's energy. A structure counts as rearranged, and not as a site, if an atom of the slab has left its place, or if the adatom lies over 2 Å below where it would touch the slab from above (by covalent radii).", "doubts": ["Some of these results are doubtful; see the notes after them."], "energies_eV": {"barrier for hopping, in the easiest direction": {"r²SCAN+rVV10": 0.76, "rev-vdW-DF2": 0.755, "RPBE": 0.696}, "adsorption energy": {"r²SCAN+rVV10": -2.82, "rev-vdW-DF2": -3.134, "RPBE": -1.954}, "adsorption energy in the rearranged structure": {"r²SCAN+rVV10": -2.928}}, "agreement_between_methods": ["The barrier for hopping spans 0.064 eV among these 3 methods, or 9% of their mean size.", "The adsorption energy spans 1.180 eV among these 3 methods, or 45% of their mean size.", "They agree on the sign of each energy that more than one of them gives."], "routes_in_r²SCAN+rVV10": {"barrier for hopping, in the easiest direction": "Routes of this height span the whole plane. On the corrected potential one of them has 4 moves, of 0.6, 1.5, 0.6 and 0.9 Å, and advances by (2.6, -1.5) Å."}, "sites_and_saddles_in_r²SCAN+rVV10": {"lowest site": {"nearest_neighbours_A": "1 O at 1.94, 1 O at 2.09, 1 Ti at 2.24, 1 Ti at 2.47", "height_over_the_clean_slab's_outermost_atom_A": 0.78, "most_displaced_atom_of_the_slab": "O, by 1.03 Å, with its neighbours 1 Ti at 1.94, 1 Ir at 1.94, 1 Ti at 2.03 Å", "adatom's_Bader_charge_e": 0.1, "adatom's_Hirshfeld_moment_muB": 0.0, "change_in_the_work_function_eV": -0.48, "atoms_around_the_adatom_A": "Ir 0.00 0.00 0.00; O -0.16 1.93 -0.15; O 0.23 -1.99 -0.58; Ti 1.14 -0.38 -1.89; Ti -1.50 1.24 -1.51; Ti -1.47 -1.67 -1.52; O -2.59 -0.30 -0.76; O 2.86 -0.36 -0.82; N -0.72 -0.34 -2.95; Ti 0.98 2.72 -1.51; N 1.88 1.19 -2.92; O -2.53 2.74 -0.78; Ti 1.02 -3.36 -1.69; O 2.76 2.66 -0.76; N -0.69 2.66 -2.88; N 1.92 -1.86 -3.00; O -2.40 -3.25 -0.78; Ti 3.57 1.18 -1.72"}, "saddle of the hop": {"energy_over_the_lowest_site_eV": 0.76, "nearest_neighbours_A": "1 O at 1.88, 1 Ti at 2.25", "height_over_the_clean_slab's_outermost_atom_A": 0.94, "most_displaced_atom_of_the_slab": "O, by 1.26 Å, with its neighbours 1 Ir at 1.88, 2 Ti at 1.94 Å", "adatom's_Bader_charge_e": -0.02, "adatom's_Hirshfeld_moment_muB": 0.0, "change_in_the_work_function_eV": -0.59, "adatom's_rough_share_of_the_motion_along_the_path": 0.8, "atoms_around_the_adatom_A": "Ir 0.00 0.00 0.00; O -0.93 1.61 -0.29; Ti 0.50 -0.86 -2.02; O -0.37 -2.41 -0.93; O 2.28 -0.88 -0.93; Ti 0.41 2.14 -1.60; Ti -2.06 0.71 -1.60; O -3.00 -0.85 -0.92; O 2.24 2.18 -0.92; N -1.26 -0.81 -3.09; N 1.34 0.69 -3.09; Ti -2.09 -2.31 -1.90; Ti 3.04 0.65 -1.90; N -1.24 2.15 -3.03; O -3.11 2.26 -0.96; O -0.40 3.83 -0.96; N 1.36 -2.36 -3.16"}, "rearranged structure": {"energy_over_the_lowest_site_eV": -0.108, "nearest_neighbours_A": "1 O at 1.94, 1 O at 2.16, 1 Ti at 2.38, 1 Ti at 2.49, 1 Ti at 2.52", "height_over_the_clean_slab's_outermost_atom_A": 0.91, "most_displaced_atom_of_the_slab": "O, by 2.10 Å, with its neighbours 1 Ti at 1.75 Å", "adatom's_Bader_charge_e": -0.09, "adatom's_Hirshfeld_moment_muB": 0.0, "change_in_the_work_function_eV": -0.41, "atoms_around_the_adatom_A": "Ir 0.00 0.00 0.00; O 0.40 1.60 1.02; O 0.08 -1.99 -0.82; Ti 1.12 -0.66 -1.99; Ti -1.54 0.80 -1.78; Ti 0.97 2.27 -0.49; O -2.55 -0.74 -0.92; O 2.82 -0.70 -0.95; N -0.72 -0.67 -3.10; Ti -1.59 -2.20 -1.85; O -2.46 2.30 -0.89; N 1.90 0.81 -3.10; O 2.81 2.32 -0.78; N -0.73 2.29 -3.04; O 0.12 3.89 -0.79; Ti 3.57 0.85 -1.91"}}, "in_the_other_searches": {"RPBE": {"lowest site": {"nearest_neighbours_A": "1 O at 1.94, 1 O at 2.11, 1 Ti at 2.28, 1 Ti at 2.50", "size_of_the_adatom's_moment_muB": 0.0}, "saddle of the easiest hop": {"nearest_neighbours_A": "1 O at 1.90, 1 Ti at 2.29, 2 O at 2.60, 2 Ti at 2.72", "size_of_the_adatom's_moment_muB": 0.0}}}, "clean_surface": {"work_function_eV": {"r²SCAN+rVV10": 5.64, "rev-vdW-DF2": 5.91, "RPBE": 5.61}, "top_layer's_d_band_centre_from_the_Fermi_level_eV": {"r²SCAN+rVV10": {"Ti": 0.68}}}, "free_atom": {"moment_muB": {"r²SCAN+rVV10": 3.0, "rev-vdW-DF2": 3.0, "RPBE": 3.0}}, "notes_on_the_results": {"doubts": ["The search met a structure in which the atom has gone beneath the surface, or displaced or reacted with its atoms, and which is 0.11 eV lower in r²SCAN+rVV10 and 0.68 eV lower in RPBE. So any barriers are those of a metastable adatom, and the barrier to that structure, which wasn't calculated, may be lower.", "In r²SCAN+rVV10 a path between sites that is lower than the hop leads down into a rearranged structure, on the corrected potential. It wasn't counted as a hop, so the atom may well sink or react before it hops, and no rates are given."]}, "run_times": ["r²SCAN+rVV10 relaxation of a clean slab (108 atoms): 578 s on 16 vCPUs (AMD EPYC).", "search for sites and paths on the learned potential PET-MAD-S v1.6.0 (109 atoms): 296 s on 8 vCPUs (Intel Xeon).", "r²SCAN+rVV10 single points that steer the search in the DFT code, 4 runs (109 atoms): 212 to 835 s each on 16 vCPUs (AMD EPYC, Intel Xeon).", "search for sites and paths on the learned potential PET-OMAD-S v1.0.0, corrected to the DFT points so far, 5 runs (109 atoms): 104 to 230 s each on 8 vCPUs (AMD EPYC, Intel Xeon).", "r²SCAN+rVV10 points that settle a minimum, and its search for lower states, in the DFT code, 2 runs (109 atoms): 999 to 1,071 s each on 16 vCPUs (AMD EPYC, Intel Xeon).", "r²SCAN+rVV10 points that settle a saddle, and its search for lower states, in the DFT code, 2 runs (109 atoms): 916 to 949 s each on 16 vCPUs (AMD EPYC).", "r²SCAN+rVV10 single point of a clean slab, with the search for lower states, in the DFT code (108 atoms): 621 s on 16 vCPUs (AMD EPYC).", "r²SCAN+rVV10 states of a free atom in the DFT code (1 atoms): 242 s on 8 vCPUs (AMD EPYC).", "r²SCAN+rVV10 single points for the adatom's vibrations in the DFT code, 2 runs (109 atoms): 450 to 486 s each on 16 vCPUs (Intel Xeon, Intel Xeon 6975P-C).", "rev-vdW-DF2 relaxation of a clean slab, 2 runs (108 atoms): 31 to 286 s each on 16 vCPUs (AMD EPYC).", "rev-vdW-DF2 single point of a clean slab, with the search for lower states, in the DFT code (108 atoms): 261 s on 16 vCPUs (AMD EPYC).", "rev-vdW-DF2 states of a free atom in the DFT code (1 atoms): 81 s on 8 vCPUs (AMD EPYC).", "rev-vdW-DF2 points that settle a minimum, and its search for lower states, in the DFT code (109 atoms): 707 s on 16 vCPUs (Intel Xeon).", "rev-vdW-DF2 points that settle a saddle, and its search for lower states, in the DFT code, 2 runs (109 atoms): 394 to 552 s each on 16 vCPUs (AMD EPYC, Intel Xeon).", "RPBE relaxation of a clean slab, 2 runs (108 atoms): 24 to 261 s each on 16 vCPUs (AMD EPYC).", "RPBE single point of a clean slab, with the search for lower states, in the DFT code (108 atoms): 226 s on 16 vCPUs (AMD EPYC).", "RPBE states of a free atom in the DFT code (1 atoms): 68 s on 8 vCPUs (AMD EPYC).", "RPBE points that settle a minimum, and its search for lower states, in the DFT code, 2 runs (109 atoms): 675 to 1,097 s each on 16 vCPUs (Intel Xeon).", "RPBE points that settle a saddle, and its search for lower states, in the DFT code, 2 runs (109 atoms): 512 to 806 s each on 16 vCPUs (Intel Xeon, Intel Xeon 6975P-C)."]}